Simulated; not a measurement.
{"formula": "La2PtZn", "space_group": "Amm2", "property": "relaxed structure and formation energy", "method": {"name": "r²SCAN", "program": "our DFT code", "known_error": "On alloys and other crystals with few anions or none in our tests, it missed measured formation enthalpies by 0.05 eV per atom and volumes by 1.5% on average. Its competing phases and elements may have used any of our builds. Put on one zero, their energies agreed within 0.13 meV per atom in nine of ten, but about one magnetic run in fifty ended in another state."}, "notes": ["A learned potential took the relaxation's first steps, and DFT finished it. No distortion of lower symmetry was looked for, except any that an order of spins or orbitals brings, so the crystal may be unstable against one.", "The values with spin–orbit coupling rest on a further run, with no atom moved. All the others leave it out. In our tests on six compounds, our DFT code and VASP differed by 0.01 eV per atom on average in the coupling's effect on the formation energy.", "The hull is built from a list of measured and predicted phases of these elements, in the same method. Most of those were relaxed by a learned potential and then loosely by DFT, which in a few left the potential's cell as it was.", "In our tests the cohesive energies of 22 transition metals missed by 0.4 eV per atom on average, and a compound carries its elements' errors in proportion.", "The states at the Fermi level are averaged over about 0.1 eV.", "A label such as La1 counts that element's sites, in the structure's order.", "The formation energy is relative to double hcp La, fcc Pt and hcp Zn."], "caution": "Some of these results are doubtful; see the notes after them.", "structure": {"cell": {"a": 4.56, "b": 4.046, "c": 11.424}, "sites": [["La", "2a", 0, 0, 0], ["La", "2b", 0.5, 0, 0.2722], ["Pt", "2a", 0, 0, 0.7046], ["Zn", "2b", 0.5, 0, 0.5623]], "relaxed_in": "r²SCAN", "before_relaxation": {"source": "a calculated one from the Alexandria database", "space_group": "Pm", "cell": {"a": 4.044, "b": 4.576, "c": 6.047, "beta": 108.88}, "sites": [["La", "1a", 0, 0, 0], ["La", "1b", 0.268, 0.5, 0.5501], ["Pt", "1a", 0.7028, 0, 0.4124], ["Zn", "1b", 0.5618, 0.5, 0.1264]]}}, "values": {"formation_energy_eV_per_atom": -0.778, "energy_above_hull_meV_per_atom": 37, "cohesive_energy_eV_per_atom": 4.53, "band_gap_eV": 0.0, "states_at_fermi_level_per_eV_per_atom": 0.77, "unenhanced_sommerfeld_coefficient_mJ_per_K2_per_mol_of_atoms": 1.82, "density_g_per_cm3": 8.48, "volume_Å3_per_atom": 26.35, "magnetic_order": "none", "formation_energy_with_spin_orbit_eV_per_atom": -0.767, "band_gap_with_spin_orbit_eV": 0.0, "states_at_fermi_level_with_spin_orbit_per_eV_per_atom": 0.79, "dimensions_of_bonding": 3, "is_polar": true, "nearest_neighbours_Å": {"Pt–Zn": 2.8, "La–Pt": 3.09, "La–Zn": 3.13}, "neighbours": {"La1": "3 Pt (2 at 3.09 and 1 at 3.37 Å), 4 Zn at 3.13 Å and 8 La (2 at 3.86, 4 at 4.01 and 2 at 4.05 Å)", "La2": "3 Zn (2 at 3.14 and 1 at 3.31 Å), 4 Pt at 3.14 Å and 8 La (2 at 3.86, 4 at 4.01 and 2 at 4.05 Å)", "Pt": "2 Zn at 2.80 Å (109° apart) and 7 La (2 at 3.09, 4 at 3.14 and 1 at 3.37 Å)", "Zn": "2 Pt at 2.80 Å (109° apart) and 7 La (4 at 3.13, 2 at 3.14 and 1 at 3.31 Å)"}, "lowest_mixture_of_other_formulas": [{"formula": "La4Pt3", "space_group": "R-3c", "share_of_atoms": 0.486, "formation_energy_eV_per_atom": -1.126, "structure_is_from": "Alexandria"}, {"formula": "LaZn2", "space_group": "Imma", "share_of_atoms": 0.375, "formation_energy_eV_per_atom": -0.4, "structure_is_from": "the Materials Project"}, {"formula": "La7Pt3", "space_group": "P6_3mc", "share_of_atoms": 0.139, "formation_energy_eV_per_atom": -0.844, "structure_is_from": "the Materials Project"}], "energy_above_that_mixture_meV_per_atom": 37}, "notes_on_the_results": {"notes": ["The crystal's relaxation began in space group Pm with 4 atoms in the primitive cell, and ended within 0.03 Å of the higher symmetry of space group Amm2.", "Another structure of this formula, one from Alexandria in space group P2_1/m, lies 13 meV per atom below the crystal. That structure has a formation energy of −0.791 eV per atom and 26.3 Å³ per atom, and is listed with 8 atoms in its primitive cell. On its own mesh of k-points, that structure's gap is zero in r²SCAN.", "No lower state came from starting with parallel or opposed spins."]}, "run_times": {"relaxation_and_ground_state": ["The learned potential PET-MAD, first guess at the structure, which DFT may not use (4 atoms): 10 s on 4 vCPUs (AMD EPYC).", "Our DFT code, r²SCAN single point, 16 runs: from 9 s (4 atoms, 320 k-points, light settings) to 1.8 min (8 atoms, 150 k-points, spin-polarised, light settings) on 4 vCPUs, summing to 13 min.", "Our DFT code, r²SCAN single point (8 atoms, 150 k-points, spin-polarised, light settings): 55 s on 16 vCPUs (Intel Xeon).", "Our DFT code, r²SCAN relaxation, 2 runs (4 atoms): 30 s (2,040 k-points, 6 steps) and 33 s (400 k-points, 8 steps) on 16 vCPUs.", "Our DFT code, r²SCAN single point with band energies (4 atoms, 420 k-points, bands at 540 k-points): 10 s on 16 vCPUs (AMD EPYC).", "Our DFT code, r²SCAN single point with density of states (4 atoms, 1,400 k-points): 13 s on 16 vCPUs (AMD EPYC).", "Our DFT code, r²SCAN+SOC single point with density of states (4 atoms, 1,400 k-points): 92 s on 16 vCPUs (Intel Xeon).", "Together these used 1.9 vCPU-hours."]}}